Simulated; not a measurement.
{"formula": "C14H13BrN2OS", "space_group": "P-1", "property": "refractive index and optical absorption", "method": {"name": "r²SCAN+rVV10 by independent particles, moved to HSE06's gap, without excitons, local fields, phonons or spin–orbit coupling", "program": "dft", "known_error": "In our tests on three crystals of molecules or rare-gas atoms the refractive index was 6 to 9% too high, partly because their relaxed cells are denser than the measured ones."}, "notes": ["Local fields, which are strong in a molecule or a molecular ion, would lower the index most along its bonds, and can halve the birefringence, though they hardly changed a carbonate's.", "The onsets rest on HSE06's gap, which is too narrow in such crystals, and leave out excitons, which lower a real edge and so take back much of that error, or reverse it. In our two tests, that gap lay 0.3 and 0.4 eV above the measured edge of absorption.", "Coordinates of k are in the reciprocal axes of the conventional cell.", "The remaining notes are on the crystal's structure and ground state.", "In a crystal of molecules, the gap in r²SCAN+rVV10 was typically 35 to 45% narrower than by G₀W₀ in our tests."], "structure": {"cell": {"a": 6.98, "b": 7.99, "c": 12.927, "alpha": 105.4, "beta": 91.68, "gamma": 103.27}, "sites": [["C", "2i", 0.0131, 0.3721, 0.1159], ["C", "2i", 0.0717, 0.4968, 0.2162], ["C", "2i", 0.1566, 0.3268, 0.0494], ["C", "2i", 0.2708, 0.5778, 0.2491], ["C", "2i", 0.2722, 0.8741, 0.6782], ["C", "2i", 0.2996, 1.0043, 0.3134], ["C", "2i", 0.3323, 0.7209, 0.3563], ["C", "2i", 0.3312, 0.2769, 0.5763], ["C", "2i", 0.3565, 0.4019, 0.0817], ["C", "2i", 0.3736, 0.0425, 0.6532], ["C", "2i", 0.3921, 0.1698, 0.281], ["C", "2i", 0.404, 0.8291, 0.7576], ["C", "2i", 0.4123, 0.529, 0.181], ["C", "2i", 0.4256, 0.8996, 0.3397], ["H", "2i", 0.0384, 0.4664, 0.7305], ["H", "2i", 0.1419, 0.6884, 0.9107], ["H", "2i", 0.1081, 0.1046, 0.6245], ["H", "2i", 0.1296, 0.8866, 0.7077], ["H", "2i", 0.2005, 0.7288, 0.3993], ["H", "2i", 0.2372, 0.765, 0.6028], ["H", "2i", 0.2883, 0.1834, 0.2207], ["H", "2i", 0.3354, 0.6975, 0.767], ["H", "2i", 0.4003, 0.2836, 0.3521], ["H", "2i", 0.4171, 0.9271, 0.8366], ["H", "2i", 0.4138, 0.5756, 0.4581], ["H", "2i", 0.4666, 0.3631, 0.0294], ["H", "2i", 0.4314, 0.4095, 0.7955], ["O", "2i", 0.1185, 0.9607, 0.3178], ["N", "2i", 0.2574, 0.1384, 0.6193], ["N", "2i", 0.4729, 0.6755, 0.424], ["S", "2i", 0.1777, 0.3749, 0.5245], ["Br", "2i", 0.0768, 0.1666, 0.9097]], "relaxed_in": "r²SCAN+rVV10", "starting_structure": "a measured one from the Crystallography Open Database"}, "values": {"refractive_index_at_long_wavelengths": 1.83, "electronic_permittivity": 3.35, "refractive_index_at_589_nm": 1.91, "refractive_index_at_589_nm_by_polarisation": {"at 39° from c": 1.76, "at 49° from b": 1.83, "at 20° from a": 2.11}, "birefringence_at_long_wavelengths": 0.272, "birefringence_at_589_nm": 0.359, "abbe_number": 13, "onset_of_direct_absorption_at_1_per_μm_eV": 3.51, "onset_above_band_gap_eV": 0.03, "onset_of_direct_absorption_at_10_per_μm_eV": 3.6, "direct_absorption_at_589_nm_per_μm": 0, "efficiency_of_an_ideal_solar_cell_0.5_μm_thick_by_direct_absorption_percent": 1.2}, "ground_state": {"method": "r²SCAN+rVV10", "program": "dft", "energy_above_hull_meV_per_atom": 212, "magnetic_order": "none"}, "notes_on_the_results": {"notes": ["Every transition is moved up by 0.73 eV, which makes the least direct gap 3.51 eV, as in HSE06. The band gap in HSE06 is 3.48 eV, and without phonons nothing is absorbed between the two.", "The transition across r²SCAN+rVV10's least direct gap, at a point near k = (0.44, −0.51, 0.44), is weak: its Kane energy 2|p|²/m is 0.12 eV, as a mean over polarisations. The first transition at that point whose mean Kane energy is 1 eV or more lies 0.16 eV higher. But absorption is strong just above that gap, so the transition across the least direct gap doesn't describe the edge.", "Some polarisation reaches 1 per μm at 3.51 eV, and at 3.71 eV all of them do, a spread of 0.20 eV. The first polarisation lies at 31° from a and the last at 49° from b, 78° apart.", "Up to 11 eV, the mean ε₂, smoothed by 0.1 eV, has peaks of 4.6 at 3.8 eV, 2.5 at 5.5 eV, 4.2 at 6.1 eV and 2.4 at 9.3 eV.", "The remaining notes are on the crystal's structure and ground state.", "Its volume ends 6% smaller than in the measured structure from which it began. The calculation leaves out thermal and zero-point expansion."]}, "run_times": {"this_property": ["HSE06 single point with band energies (64 atoms, 18 k-points, bands at 8 k-points): 75 s on 32 vCPUs (Intel Xeon).", "r²SCAN+rVV10 single point with independent-particle optics (64 atoms, 32 k-points, 16-point k-mesh for the optics, 258 bands, k·p interpolation between the k-points): 30 s on 16 vCPUs (AMD EPYC).", "r²SCAN+rVV10 single point with independent-particle optics (64 atoms, 32 k-points, 1 k-point for the optics, 91 empty bands): 62 s on 16 vCPUs (Intel Xeon).", "Together these used 65 vCPU-minutes."]}}